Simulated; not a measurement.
{"formula": "Pd5AuSi", "space_group": "P4/mmm", "property": "electric field gradients and quadrupole couplings", "method": {"name": "r²SCAN", "program": "our DFT code", "known_error": "These runs use's own PAW data, which differ from the ground state's."}, "notes": ["The gradients are for atoms at rest. Vzz is the tensor's principal value of largest size. A coupling is the size of eQVzz/h, for the isotope's tabulated quadrupole moment Q (Stone, IAEA, INDC(NDS)-0833, 2021). A site's number counts its element's sites in the structure's order.", "Spin–orbit coupling is left out, which can move the gradients at and beside Au. In our tests it moved some heavy elements' by next to nothing, and Bi's in Bi₂Se₃ by over half."], "caution": "Some of these results are doubtful; see the notes after them.", "structure": {"cell": {"a": 3.941, "c": 6.947}, "sites": [["Pd", "1a", 0, 0, 0], ["Pd", "4i", 0, 0.5, 0.2975], ["Au", "1c", 0.5, 0.5, 0], ["Si", "1b", 0, 0, 0.5]], "relaxed_in": "r²SCAN", "starting_structure": "a guess, made by putting other elements into another crystal's structure, and relaxing or resizing it with learned potentials"}, "values": {"sites": {"Pd1": {"Vzz_1e21_V_per_m2": 1.61, "asymmetry": 0.0, "isotope": "105Pd", "quadrupole_coupling_size_MHz": 25.8, "highest_NQR_line_MHz": 7.73}, "Pd2": {"Vzz_1e21_V_per_m2": -3.19, "asymmetry": 0.66, "isotope": "105Pd", "quadrupole_coupling_size_MHz": 50.8, "highest_NQR_line_MHz": 14.2}, "Au": {"Vzz_1e21_V_per_m2": 3.36, "asymmetry": 0.0, "Vzz_axis": "along c", "isotope": "197Au", "quadrupole_coupling_size_MHz": 44.5, "highest_NQR_line_MHz": 22.2}, "Si": {"Vzz_1e21_V_per_m2": 0.12, "asymmetry": 0.0}}}, "ground_state": {"method": "r²SCAN", "program": "our DFT code", "energy_above_hull_meV_per_atom": 0, "magnetic_order": "none"}, "notes_on_the_results": {"notes": ["At Au, a coarser mesh of k-points changes the gradient by 13%.", "By Löwdin's projections in our DFT code, Au's d orbitals hold 9.70 electrons, and dxy + dx²−y² − (dxz + dyz)/2 − dz² is +0.01, with z along the axis of Vzz. These counts move charge from anions to cations, so they compare only between sites with like neighbours, and to about 0.03 electron. A positive imbalance makes Vzz more positive, but uneven p orbitals, which aren't counted, often outweigh it.", "The gradient at Pd1 and Pd2 is what is left of large parts that cancel. In our repeats of gradients over 0.3 × 10²¹ V/m² that passed our other checks, our DFT code's and VASP's sizes differed by over a quarter at 3 of 36 sites of Pd.", "The gradient at Au is less sure than the known error says. Those of linear gold(I) were 11 to 38% too small, and those of square-planar gold(III) up to 1.9 mm/s off, most of all where the measured one is near zero.", "At Pd1, Pd2 and Si, a coarser mesh of k-points may change the gradient by up to a quarter, or by 0.04 × 10²¹ V/m² where it is small."]}, "run_times": {"this_property": ["Our DFT code, r²SCAN single point with electric field gradients (7 atoms, 3,600 k-points): 91 s on 4 vCPUs (Intel Xeon).", "Our DFT code, r²SCAN single point with electric field gradients on a coarser k-mesh as a check (7 atoms, 1,728 k-points): 38 s on 4 vCPUs (Intel Xeon).", "Our DFT code, r²SCAN single point (7 atoms, 810 k-points): 19 s on 4 vCPUs (AMD EPYC).", "Together these used 9.9 vCPU-minutes."]}}